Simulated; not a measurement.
{"formula": "RbK2IF8", "space_group": "I-4m2", "property": "electric field gradients and quadrupole couplings", "method": {"name": "r²SCAN", "program": "dft", "known_error": "In our tests on 74 crystals, 83 quadrupole couplings of various elements lay typically 10% from the measured ones, and within 25% four times in five, though small ones can be far off."}, "notes": ["The gradients are for atoms at rest. Vzz is the tensor's principal value of largest size. A coupling is the size of eQVzz/h, for the isotope's tabulated quadrupole moment Q (Stone, IAEA, INDC(NDS)-0833, 2021). A site's number counts its element's sites in the structure's order.", "Spin–orbit coupling is left out, which can move the gradients at and beside I. In our tests it moved some heavy elements' by next to nothing, and Bi's in Bi₂Se₃ by over half.", "The remaining notes are on the crystal's structure and ground state.", "The gap of a halide in r²SCAN is typically 25 to 35% too narrow, by our tests.", "With spin–orbit coupling a gap in r²SCAN is usually too narrow, so it needn't be nearer the real one than the gap without."], "structure": {"cell": {"a": 5.91, "c": 11.932}, "sites": [["Rb", "2a", 0, 0, 0], ["K", "2b", 0, 0, 0.5], ["K", "2c", 0, 0.5, 0.25], ["I", "2d", 0, 0.5, 0.75], ["F", "16j", 0.206, 0.2897, 0.6471]], "relaxed_in": "r²SCAN", "starting_structure": "a calculated one from the Alexandria database"}, "values": {"sites": {"Rb": {"Vzz_1e21_V_per_m2": -4.69, "asymmetry": 0.0, "isotope": "87Rb", "quadrupole_coupling_size_MHz": 15.1, "highest_NQR_line_MHz": 7.57}, "K1": {"Vzz_1e21_V_per_m2": -1.8, "asymmetry": 0.0, "isotope": "39K", "quadrupole_coupling_size_MHz": 2.63, "highest_NQR_line_MHz": 1.31}, "K2": {"Vzz_1e21_V_per_m2": 3.05, "asymmetry": 0.0, "isotope": "39K", "quadrupole_coupling_size_MHz": 4.45, "highest_NQR_line_MHz": 2.23}, "I": {"Vzz_1e21_V_per_m2": -0.21, "asymmetry": 0.0, "Vzz_axis": "along c", "isotope": "127I", "quadrupole_coupling_size_MHz": 3.47, "highest_NQR_line_MHz": 1.04}, "F": {"Vzz_1e21_V_per_m2": 14.0, "asymmetry": 0.04}}}, "ground_state": {"method": "r²SCAN", "program": "dft", "energy_above_hull_meV_per_atom": 41, "magnetic_order": "none"}, "notes_on_the_results": {"notes": ["By Löwdin's projections, I's p orbital along the axis of Vzz holds 0.77 electrons, and the two across it 0.77 each on average. These counts move charge from anions to cations, so they compare only between sites with like neighbours, and to about 0.03 electron. In our tests an imbalance of under 0.2 electron followed the gradient poorly."]}, "run_times": {"this_property": ["r²SCAN single point with electric field gradients (12 atoms, 200 k-points): 8 s on 4 vCPUs (AMD EPYC).", "r²SCAN single point (12 atoms, 200 k-points): 17 s on 4 vCPUs (Intel Xeon).", "Together these used 1.7 vCPU-minutes."]}}